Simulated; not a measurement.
{"formula": "Ti2Zn2GaAl", "space_group": "P-6m2", "property": "optical response and colour of a metal", "method": {"name": "r²SCAN", "program": "dft", "known_error": "In our tests on 21 metals, its reflectance near 633 nm missed the measured one by 4 percentage points in the median, but by 19 to 28 in copper, TiN and AuAl₂, and in an earlier test by 38 in VN."}, "notes": ["The spectrum is that of independent particles, without local fields or spin–orbit coupling. The free electrons' damping isn't calculated, but taken as 0.1 eV. The transitions between bands are smeared by 0.1 eV, and their lifetimes, which would smooth peaks and dips, are left out.", "A reflectance is a flat surface's at normal incidence, and the colour is that of its mirror reflection in daylight. They and ε are means over polarisations. The film is free-standing and has that mean ε, and the sunlight is AM1.5G. The sphere is far smaller than the wavelength, and a value for a range is a mean over photon energy. The dip is the lowest clear local minimum from 390 to 750 nm, and its place is only rough.", "The lowest plasmon is taken as the first energy at which ε₁ rises through zero with an ε₂ under 2, or under 5 if that zero is sharp. The strongest peak of energy loss can lie far higher. Over 8 eV ε₁ often grazes zero, so the plasmon can be many eV wide, and another zero could have counted. Its energy hasn't been tested against measurement."], "structure": {"cell": {"a": 4.231, "c": 5.879}, "sites": [["Ti", "2g", 0, 0, 0.2473], ["Zn", "1c", "1/3", "2/3", 0], ["Zn", "1f", "2/3", "1/3", 0.5], ["Ga", "1d", "1/3", "2/3", 0.5], ["Al", "1e", "2/3", "1/3", 0]], "relaxed_in": "r²SCAN", "starting_structure": "a calculated one from the Open Quantum Materials Database"}, "values": {"unscreened_plasma_energy_of_free_electrons_eV": 2.78, "least_unscreened_plasma_energy_over_polarisations_eV": 2.09, "polarisation_of_plasmon_and_onset": "along c", "lowest_plasmon_eV": 15.78, "interband_onset_eV": null, "reflectance_percent": {"450 nm": 40, "550 nm": 42, "633 nm": 46, "650 nm": 47}, "permittivity_at_633_nm": {"ε1": 3.3, "ε2": 15}, "dip_in_reflectance": {"wavelength_nm": 480, "reflectance_percent": 39}, "interband_ε2": {"0.5 eV": 40, "0.75 eV": 34, "1 eV": 30, "1.25 eV": 24, "1.5 eV": 20, "2 eV": 15, "3 eV": 14, "5 eV": 21}, "colour_CIELAB": {"L*": 71, "a*": 4, "b*": 2, "C*": 5}, "sunlight_absorbed_by_an_opaque_piece_percent": 49, "daylight_through_a_10_nm_film_percent": 33, "width_of_hyperbolic_range_eV": 0.0, "absorption_of_a_small_sphere_in_water_um2_per_um3": {"400 to 700 nm": 13, "700 to 1350 nm": 5.9}, "mean_interband_ε2_from_800_to_2500_nm": 29}, "ground_state": {"method": "r²SCAN", "program": "dft", "energy_above_hull_meV_per_atom": 43, "magnetic_order": "none"}, "notes_on_the_results": {"notes": ["The free electrons' plasma energy is 2.78 eV (2.1 across c and 3.8 along c). The plasmon is given for light polarised along c, where the crystal conducts best. That polarisation's ε₁ first rises through zero at 1.89 eV, but with an ε₂ of 13 that is too damped to count as a plasmon. The lowest zero that is sharp, or has little loss, is the plasmon at 15.78 eV.", "Up to 8 eV, the mean ε₂ of the transitions between bands has a local peak of 21 at 5.0 eV. For light polarised along c, the ε₂ of the transitions between bands is already over 1 at 0.3 eV, the lowest energy that is looked at, so no onset is given. A clear window, in which it stays under 1 just above the plasmon, is looked for only where the plasmon lies under 5 eV.", "The absorption of a small sphere of it in water has no strong, clear peak between 0.5 and 5 eV, but rises to 27 μm² per μm³ by 5 eV. The sphere's plasmon needs ε₁ near −3.5 and a small ε₂.", "From 0.3 eV, the lowest energy that is looked at, to 1.88 eV, ε₁ is negative for one polarisation and positive for another, and that is the widest of several such stretches. But to count as hyperbolic it has to be larger in size than ε₂ in both, and no such range is 0.05 eV wide. Within that stretch it comes nearest at 0.60 eV, where ε is 21 + 41i across c and −56 + 32i along c."]}, "run_times": {"this_property": ["r²SCAN single point with independent-particle optics (6 atoms, 800 k-points, 72 bands, k·p interpolation between the k-points): 43 s on 4 vCPUs (Intel Xeon)."]}}